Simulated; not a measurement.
{"formula": "Co7Ni2", "space_group": "P-31m", "property": "relaxed structure and formation energy", "method": {"name": "r²SCAN", "program": "dft", "known_error": "On magnetic metals in our tests, it missed measured formation enthalpies by 0.08 eV per atom and volumes by 2% on average. Its competing phases and elements may have used one too. Put on one zero, their energies agreed within 0.13 meV per atom in nine of ten, but about one magnetic run in fifty ended in another state."}, "notes": ["A learned potential took the relaxation's first steps, and DFT finished it. No distortion of lower symmetry was looked for, except any that an order of spins or orbitals brings, so the crystal may be unstable against one.", "The hull is built from a list of measured and predicted phases of these elements, in the same method. Most of those were relaxed by a learned potential and then loosely by DFT, which in a few left the potential's cell as it was.", "In our tests the cohesive energies of 22 transition metals missed by 0.4 eV per atom on average, and a compound carries its elements' errors in proportion.", "The states at the Fermi level are averaged over about 0.1 eV.", "A label such as Co1 counts that element's sites, in the structure's order.", "The formation energy is relative to ferromagnetic fcc Co (lower in r²SCAN than its usual form) and ferromagnetic fcc Ni.", "Our list of phases has no other structure of this formula, so none was compared.", "r²SCAN puts the magnetic metals Cr, Fe and Co too low in energy beside many of their compounds, so one that has been made can seem unstable, most of all where that element is among its competing phases. In our tests, the formation energies of CoSb, Co₂P, Zr₂Co, HfCo₂, FeGe, FeSi and Cr₃Si lay about 0.1 to 0.2 eV per atom above measured ones, but those of Pt's alloys with Cr or Fe (CrPt₃, FePt, FePt₃ and Fe₃Pt) lay about as far below.", "r²SCAN can give a metal moments that are too large, or that the real one lacks, and can choose the wrong order."], "values": {"formation_energy_eV_per_atom": 0.013, "energy_above_hull_meV_per_atom": 32, "cohesive_energy_eV_per_atom": 4.7, "band_gap_eV": 0.0, "states_at_fermi_level_per_eV_per_atom": 0.89, "unenhanced_sommerfeld_coefficient_mJ_per_K2_per_mol_of_atoms": 2.09, "density_g_per_cm3": 9.15, "volume_Å3_per_atom": 10.69, "magnetic_order": "ferromagnetic", "kind_of_order_is_decided_in_this_method": true, "net_moment_μB_per_formula_unit": 14.2, "dimensions_of_bonding": 3, "is_polar": false, "nearest_neighbours_Å": {"Co–Co": 2.46, "Co–Ni": 2.47}, "neighbours": {"Co1": "6 Ni at 2.47 Å and 6 Co at 2.48 Å [cuboctahedron]", "Co2": "10 Co (3 at 2.46, 4 at 2.47 and 3 at 2.48 Å) and 2 Ni at 2.48 Å [cuboctahedron]", "Ni": "9 Co (3 at 2.47 and 6 at 2.48 Å) and 3 Ni at 2.47 Å [cuboctahedron]"}, "lowest_mixture_of_other_formulas": [{"formula": "Co3Ni", "space_group": "P6_3/mmc", "share_of_atoms": 0.889, "formation_energy_eV_per_atom": -0.021, "structure_is_from": "the Materials Project"}, {"formula": "Co", "share_of_atoms": 0.111}], "energy_above_that_mixture_meV_per_atom": 32}, "structure": {"cell": {"a": 4.281, "c": 6.063}, "sites": [["Co", "1a", 0, 0, 0], ["Co", "6k", 0.3342, 0, 0.3345], ["Ni", "2c", "1/3", "2/3", 0]], "relaxed_in": "r²SCAN", "before_relaxation": {"source": "a calculated one from the Alexandria database", "space_group": "P-31m", "cell": {"a": 4.308, "c": 6.089}, "sites": [["Co", "1a", 0, 0, 0], ["Co", "6k", 0.3323, 0, 0.3356], ["Ni", "2c", "1/3", "2/3", 0]]}}, "notes_on_the_results": {"notes": ["The relaxed crystal is itself among the listed phases, one from Alexandria."]}, "run_times": {"relaxation_and_ground_state": ["The learned potential PET-OMat, first guess at the structure, which DFT may not use (9 atoms): 9 s on 4 vCPUs (AMD EPYC).", "r²SCAN single point, 6 runs (9 atoms): from 7 s (567 k-points, light settings) to 21 s (567 k-points, spin-polarised, light settings) on 4 vCPUs (AMD EPYC), summing to 82 s.", "r²SCAN single point, 6 runs (spin-polarised): from 10 s (18 atoms, 324 k-points, light settings) to 28 s (18 atoms, 576 k-points) on 16 vCPUs (AMD EPYC), summing to 1.7 min.", "r²SCAN relaxation, 5 runs (spin-polarised): from 9 s (18 atoms, 192 k-points, 6 steps) to 46 s (36 atoms, 147 k-points, 7 steps) on 16 vCPUs (AMD EPYC), summing to 1.8 min.", "r²SCAN single point, 5 runs (spin-polarised): from 16 s (18 atoms, 324 k-points, light settings) to 97 s (9 atoms, 567 k-points, light settings) on 16 vCPUs (AMD EPYC), summing to 3.9 min.", "r²SCAN single point, 2 runs (9 atoms, 567 k-points, spin-polarised, light settings): 38 to 91 s each on 4 vCPUs (AMD EPYC).", "r²SCAN relaxation (9 atoms, 384 k-points, spin-polarised, 5 steps): 95 s on 16 vCPUs (AMD EPYC).", "r²SCAN single point with band energies (9 atoms, 1,152 k-points, bands at 275 k-points, spin-polarised): 23 s on 16 vCPUs (AMD EPYC).", "Together these used 2.7 vCPU-hours."]}}